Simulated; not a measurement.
{"formula": "HfCu4Zn8", "space_group": "I4/mmm", "property": "plasma frequency and Fermi velocity", "method": {"name": "r²SCAN", "program": "The DFT code and BoltzTraP2 26.3.1", "known_error": "In our tests on 28 metals, its plasma frequencies missed the measured ones by 13% in the median and were mostly too high, most of all in the magnets Fe and FeSn, at 1.7 and 2.6 times the measured."}, "notes": ["BoltzTraP2 interpolated the bands from 780 irreducible k-points. The sums over the Fermi surface are at 300 K, without spin–orbit coupling. The plasma frequency is Drude's, unscreened. All electrons are taken to have one mean free path λ, which isn't calculated. Correlations that make electrons heavier are left out."], "structure": {"cell": {"a": 8.53, "c": 4.867}, "sites": [["Hf", "2a", 0, 0, 0], ["Cu", "8f", 0.25, 0.25, 0.25], ["Zn", "8i", 0.3452, 0, 0], ["Zn", "8j", 0.2864, 0.5, 0]], "relaxed_in": "r²SCAN", "starting_structure": "a calculated one from the Alexandria database"}, "values": {"plasma_frequency_eV": 4.68, "rms_fermi_velocity_1e5_m_per_s": 5.86, "resistivity_times_mean_free_path_1e-16_ohm_m2": 14.1, "lowest_plasma_frequency_eV": 4.46, "highest_plasma_frequency_eV": 5.07, "resistivity_times_mean_free_path_along_best_axis_1e-16_ohm_m2": 12.6, "resistivity_times_mean_free_path_along_worst_axis_1e-16_ohm_m2": 15.0}, "ground_state": {"method": "r²SCAN", "program": "dft", "energy_above_hull_meV_per_atom": 7, "magnetic_order": "none"}, "notes_on_the_results": {"notes": ["The plasma frequency is 4.46 eV in the ab plane and 5.07 along c, with a root mean square of 4.68. On their own k-mesh, these sums have 0.33 states per eV and atom at the Fermi level.", "The resistivity times λ is 15.0 × 10⁻¹⁶ Ω m² in the ab plane and 12.6 along c, with a harmonic mean of 14.1."]}, "run_times": {"this_property": ["r²SCAN single point with band energies (13 atoms, 256 k-points, bands at 60 k-points): 17 s on 4 vCPUs (Intel Xeon).", "r²SCAN single point with band energies, 6 runs (13 atoms, 256 k-points): from 10 s (bands at 120 k-points) to 30 s (bands at 320 k-points) on 16 vCPUs (AMD EPYC), summing to 2.3 min.", "BoltzTraP2, band interpolation and Boltzmann transport, 4 runs (13 atoms, 7 bands): from 5 s (60 irreducible k-points) to 8 s (780 irreducible k-points) on 4 vCPUs (AMD EPYC), summing to 25 s.", "Together these used 39 vCPU-minutes."]}}